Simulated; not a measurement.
{"formula": "Li3RhF6", "space_group": "R-3", "property": "band gap", "method": {"name": "HSE06, without phonons or spin–orbit coupling, but for the values that name the coupling", "program": "dft", "known_error": "In our tests on 13 compounds of Ru, Rh or Os without moments, to which it gave under 2.3 eV, HSE06's gap was always wider than the measured one, by 0.35 eV on average."}, "notes": ["If this gap lies between the filled and the empty d levels of Rh, excitations within that shell can absorb light far below it.", "Coordinates of k are in the reciprocal axes of the conventional cell."], "values": {"band_gap_eV": 4.68, "gap_type": "indirect, but nearly direct", "valence_top_at": "zone-boundary point k = (0.5, 0.5, 0)", "conduction_bottom_at": "Γ", "least_direct_gap_eV": 4.7, "least_direct_gap_at": "zone-boundary point k = (0.5, 0.5, 0)", "band_gap_with_spin_orbit_eV": 4.59}, "structure": {"cell": {"a": 8.499, "c": 10.069}, "sites": [["Li", "18f", 0.0389, 0.2652, 0.2102], ["Rh", "3a", 0, 0, 0], ["Rh", "3b", 0, 0, 0.5], ["F", "18f", 0.0191, 0.187, 0.8742], ["F", "18f", 0.0162, 0.2052, 0.3959]], "relaxed_in": "r²SCAN", "starting_structure": "a calculated one from the Alexandria database"}, "ground_state": {"method": "r²SCAN", "program": "dft", "energy_above_hull_meV_per_atom": 18, "band_gap_eV": 2.77, "magnetic_order": "none"}, "notes_on_the_results": {"notes": ["The gap with spin–orbit coupling is HSE06's, less the 0.09 eV that the coupling takes from the gap in r²SCAN on this structure.", "The remaining notes are on the crystal's structure and ground state.", "The crystal lies 18 meV per atom above another structure of this formula, one built by analogy with a form of Li₃ScF₆, in space group P-3c1."]}, "run_times": {"this_property": ["HSE06 single point with band energies (20 atoms, 54 k-points, bands at 3 k-points): 13 s on 16 vCPUs (AMD EPYC).", "r²SCAN+SOC single point with band energies (20 atoms, 54 k-points, with a search for the band edges over many further k-points): 7 s on 16 vCPUs (AMD EPYC).", "Together these used 5.3 vCPU-minutes.", "Of these, the runs added for a study of the band edges with spin–orbit coupling (methods run: r²SCAN+SOC) used 1.9 vCPU-minutes.", "A calculation may also rest on runs that weren't added for it."]}}